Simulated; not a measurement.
{"formula": "Ba5InSi2", "space_group": "I4/mcm", "property": "magnetic ground state among collinear orders", "method": {"name": "r²SCAN", "program": "dft", "known_error": "On metals with no moment on V to Ni or in an f shell in our tests, it told rightly whether a magnet has a net moment or is an antiferromagnet in 4 of 7, gave moments to 7 of 18 that have no magnetic order, and made weak magnets' moments several times too large. Its competing phases and elements may have used any of our builds. Put on one zero, their energies agreed within 0.13 meV per atom in nine of ten, but about one magnetic run in fifty ended in another state."}, "notes": ["The moments are spins alone, and a site's is that within a sphere whose radius is about 0.4 of its atom's shortest bond."], "caution": "Some of these results are doubtful; see the notes after them.", "values": {"magnetic_order": "ferromagnetic", "kind_of_order_is_decided_in_this_method": true, "net_moment_μB_per_formula_unit": 0.75, "magnetisation_T": 0.027, "site_moments_μB": {"In": 0.43}, "spin_polarisation_at_fermi_level_percent": -63, "list_of_orders": [{"order": "parallel spins", "energy_meV_per_magnetic_atom": 0}, {"order": "spins opposed in none of the In–In pairs at 6.12 Å and all at 8.71 Å", "energy_meV_per_magnetic_atom": 2.1}, {"order": "spins opposed in half of the In–In pairs at 6.12 Å and half at 8.71 Å", "energy_meV_per_magnetic_atom": 35}, {"order": "spins opposed in 1/4 of the In–In pairs at 6.12 Å and none at 8.71 Å", "energy_meV_per_magnetic_atom": 37}]}, "structure": {"cell": {"a": 8.652, "c": 17.428}, "sites": [["Ba", "4c", 0, 0, 0], ["Ba", "16l", 0.1774, 0.6774, 0.1348], ["In", "4a", 0, 0, 0.25], ["Si", "8h", 0.3994, 0.8994, 0]], "relaxed_in": "r²SCAN", "starting_structure": "a calculated one from the Alexandria database"}, "ground_state": {"method": "r²SCAN", "program": "dft", "energy_above_hull_meV_per_atom": 4}, "notes_on_the_results": {"notes": ["By their coarse meshes of k-points, the list's energies can be several meV off.", "The polarisation is averaged over about 0.1 eV, and is negative since it favours the minority spin.", "DFT often gives a metal weak moments that the real one lacks, so this one's may not be real.", "This is the lowest state found from nine collinear starts. The list's distances and energies, per In, are from rougher runs with fewer k-points, on the structure relaxed from parallel spins. With the full k-points, and relaxed only where that promised a gain, the best other state lies 4.6 meV per In higher. The list leaves out further states, from +60 up."]}}